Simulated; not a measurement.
{"formula": "Ag2Sc2NpS6", "space_group": "C2/m", "property": "effective masses", "method": {"name": "r²SCAN without spin–orbit coupling or phonons, as the bare bands' conductivity masses, averaged over each edge's carriers at 300 K", "program": "The DFT code and BoltzTraP2 26.3.1", "known_error": "We have no test on magnets or on bands as narrow as its electrons', whose masses depend strongly on the functional, and whose real carriers often hop as small polarons."}, "notes": ["A carrier's mass is the harmonic mean over directions.", "The distance to the next band is the least at one k-point, among the states within 0.1 eV of the edge.", "The moments are held in their order, which a real crystal may have lost at 300 K. Another order, even of nearly the same energy, can halve or double a heavy mass.", "In reality an actinide's 5f bands are much changed by spin–orbit coupling and by correlation, which are left out, so the figures for any edge that is made of them are only a rough guide.", "The remaining notes are on the crystal's structure and ground state.", "A partly filled 5f shell has several states in r²SCAN, and a calculation can end in one that is up to 0.1 eV per atom above the lowest, with another gap and another ranking of the magnetic orders.", "The ground state's moments on neptunium are the spins alone, without the orbital moments that spin–orbit coupling brings. The real moments on neptunium, and their order, may be quite different, or they may vanish.", "r²SCAN puts the filled 5f levels of neptunium too high and the empty ones too low, so the real gap may be much wider than r²SCAN's.", "r²SCAN can choose the wrong magnetic order, or give one to a crystal that really has none."], "caution": "Some of these results are doubtful; see the notes after them.", "structure": {"cell": {"a": 6.622, "b": 11.575, "c": 6.473, "beta": 100.54}, "sites": [["Ag", "4g", 0, 0.1288, 0], ["Sc", "4h", 0, 0.3346, 0.5], ["Np", "2c", 0, 0, 0.5], ["S", "4i", 0.3026, 0, 0.2756], ["S", "8j", 0.2102, 0.174, 0.722]], "relaxed_in": "r²SCAN", "starting_structure": "a calculated one from the Alexandria database"}, "values": {"electron_mass_mₑ": 5.4, "electron_masses_by_direction_mₑ": {"along b": 2.8, "at 2° from the normal to the bc plane": 7.4, "at 2° from c": 14}, "electron_density_of_states_mass_mₑ": 8.2, "effective_density_of_conduction_states_at_300_K_per_cm3": 5.9e+20, "distance_to_the_next_conduction_band_of_its_spin_eV": 0.0, "hole_mass_mₑ": 1.4, "hole_masses_by_direction_mₑ": {"at 17° from c": 0.97, "at 17° from the normal to the bc plane": 1.6, "along b": 1.8}, "hole_density_of_states_mass_mₑ": 1.8, "effective_density_of_valence_states_at_300_K_per_cm3": 6.2e+19, "distance_to_the_next_valence_band_of_its_spin_eV": 0.06}, "ground_state": {"method": "r²SCAN", "program": "dft", "energy_above_hull_meV_per_atom": 21, "magnetic_order": "antiferromagnetic"}, "notes_on_the_results": {"notes": ["The gap of these bands, 1.24 eV, is well under HSE06's, 2.18, so their edges may be other states than the real ones, or have other shapes.", "The magnetic cell is twice as large as the crystal's primitive cell. That folds the bands, so the next band can be the same one, brought from another wavevector."]}, "run_times": {"this_property": ["r²SCAN single point with band energies, 6 runs (22 atoms, 96 k-points, spin-polarised): from 63 s (bands at 39 k-points) to 6.7 min (bands at 320 k-points) on 16 vCPUs, summing to 22 min.", "BoltzTraP2, band interpolation and Boltzmann transport (22 atoms, 20 bands, 521 irreducible k-points): 7 s on 4 vCPUs (AMD EPYC).", "Together these used 5.8 vCPU-hours."]}}